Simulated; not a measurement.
{"material": "amorphous La₀.₆Al₀.₄O₁.₀₉N₀.₂₇ on GaN", "family": "amorphous insulators on GaN and silicon carbide", "design": {"channel": "GaN", "host": "La", "guest": "Al", "share": 0.4, "nitrogen": 0.2}, "what": "band alignment of amorphous La₀.₆Al₀.₄O₁.₀₉N₀.₂₇ on GaN(0001)", "method": "The line-up is the mean of 10 stacks in r²SCAN, and the insulator's edges are the median of 6 vibrating cells in dielectric-dependent PBE0. All were quenched with the learned potential PET-MAD. The channel's edges are HSE06's, with spin–orbit coupling. The code is our DFT code, but for the channel's lattice and spin–orbit shift and the permittivity, which are VASP's. The interfaces are abrupt, with no interlayer. A stack has a gap if r²SCAN gives it over 0.3 eV at its one k-point. The others are averaged in, and the barriers are unsound if they are the majority. The optical permittivity is from r²SCAN in VASP.", "check_against_measurements": {"summary": "Barriers for holes were compared with 18 photoemission values from three groups, mostly of simple oxides on GaN. A change of insulator within one group's values was 0.63 eV off, against 1.03 eV for predicting no change, but among the metal oxides alone it was hardly better than predicting no change. Barriers for electrons failed the same check (1.6 eV off, no better than no change), and oxynitrides, the interface's own dipole and the other properties are unchecked.", "properties": {"barrier for holes": {"bar": "missed, with an error in a change of 0.63 eV, where 0.5 was allowed and predicting no change gives 1.03", "least_change_taken_as_resolved": "0.65 eV"}}, "failed": {"barrier for electrons": "an error in a change of 1.63 eV, against a bar of 0.50 and 1.60 for predicting no change"}}, "known_limit": "Against 12 measured cases on GaN and SiC, ten of this method's conduction edges were within about 0.8 eV, as often high as low. MgO's was about 3 eV too low, and that of an oxide of Al and Ti 1.5 eV too high. So a change in the barrier for electrons between insulators was no better than predicting none.", "caveats": ["By our own rule, a cell is partly crystallised if its cations' strongest Bragg peak is over half a perfect crystal's. Glassy ones have 0.15 to 0.4 of it, and some lie between.", "The hybrid's gaps of these glasses can miss those of real films by about 2 eV either way. Silica's is 9.9 eV against a measured 8.9 (Afanas'ev and Stesmans, 2000), and MgO's barriers on GaN are 2.3 eV for holes and 0.1 for electrons, against a measured 1.2 and 2.8 (Supardan and colleagues, 2019)."], "against_photoemission": "This very pair wasn't compared. In the check's La₂O₃ on GaN, the barrier for holes is 0.97 eV below one group's measured value. Nitrogen moves the valence edge, and this design may miss by another amount.", "percent_of_stacks_with_a_gap": 100.0, "channel_gap_ev": 3.154, "values": {"electron_barrier_ev": 1.793, "hole_barrier_ev": -0.517, "insulator_gap_ev": 4.43, "density_g_cm3": 5.119, "optical_permittivity": 4.073}, "standard_errors_of_sampling": {"electron_barrier_ev": 0.112, "hole_barrier_ev": 0.111, "insulator_gap_ev": 0.065, "density_g_cm3": 0.053, "optical_permittivity": 0.048}, "partly_crystallised_but_counted_with_the_rest": {"stacks": "0 of 10", "cells_of_the_glass": "0 of 6"}, "definitions": "The barrier for holes is the channel's valence edge less the insulator's, and that for electrons is the insulator's conduction edge less the channel's. By our own rule, the glass's valence edge passes over one filled level for every 20 anions, which in oxides usually puts it 0.2 to 0.7 eV under the highest, and with nitrogen can put it further. Its conduction edge passes over up to as many empty levels that are spread over fewer than ten atoms.", "run_times": ["r²SCAN and HSE06 on the channel's crystal in our DFT code (4 atoms): 11 s on 16 vCPUs (Intel Xeon).", "melt, quench and vibrations of the glass with PET-MAD, 6 runs (104 atoms): 927 to 2,038 s each on 4 vCPUs (AMD EPYC, Intel Xeon).", "r²SCAN relaxation of the glass in our DFT code, 6 runs (104 atoms): 175 to 790 s each on 16 vCPUs (AMD EPYC, Intel Xeon).", "levels of the glass in our DFT code, once with HSE06 and twice with dielectric-dependent PBE0, 6 runs (104 atoms): 253 to 510 s each on 16 vCPUs (AMD EPYC, Intel Xeon).", "melt and quench of the insulator on the channel with PET-MAD, 10 runs (285 atoms): 691 to 1,553 s each on 16 vCPUs (AMD EPYC, Intel Xeon).", "r²SCAN relaxation of the stack in our DFT code, 10 runs (375 atoms): 500 to 1,918 s each on 16 vCPUs (AMD EPYC, Intel Xeon)."]}